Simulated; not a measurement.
{"formula": "Sc2O3", "space_group": "Ia-3", "property": "a dopant's or impurity's charge states, levels and formation energy", "of": {"defect": "Ir on Sc's site", "site": ["Sc", "8a", 0, 0, 0]}, "series": ["Guests on Sc's site in Sc2O3 (Ia-3)", "Ir on Sc's site in different crystals"], "results": {"r²SCAN": {"method": {"name": "r²SCAN supercell at one k-point, searched from several starting structures in PBEsol, corrected for its size, and set against HSE06's band edges, with the energies of the states that are stable or nearly so from a larger supercell of 160 atoms", "program": "VASP 6.6.1 for the supercells and the alignment of the band edges, and our DFT code for the host's permittivities, gap in HSE06 and competing phases, with our own scripts for the search, the relaxations and the size correction", "known_error": "As it's run here, against 33 measured levels of 4d and 5d metals on a site (21 in Si or Ge), this method was 0.18 eV off on average, or 14% of the gap (35% at worst), and mostly too high, where guessing mid-gap is 26% off. Any that it didn't find in the gap (5) count as at its edge. That passed our mark. The tests of the method as it's run here weren't blind: the calculation, and our rules for which values count, were refined after results on those cases had been seen, though nothing was fitted to them. Formation energies were checked only for 8 interstitial 3d metals in Si, and were 0.43 eV (16%) from measured ones on average, and mostly too low.", "formation_energies": "They are VASP's, all lowered by 0.01 eV, which is our DFT code's difference from it on single points at a charge of 0, each with its own elements. That is because VASP's PAW files here are lighter. At a charge of +3 the shifted energy still lies about 0.27 eV above our DFT code's."}, "values": {"host_band_gap_in_HSE06_eV": 5.69, "stable_charges": [3, 2, 1, 0, -3, -4], "further_charges_may_be_stable": true, "transition_levels": [{"charges": "+3/+2", "above_valence_band_eV": 0.89, "below_conduction_band_eV": 4.8}, {"charges": "+2/+1", "above_valence_band_eV": 1.68, "below_conduction_band_eV": 4.02}, {"charges": "+1/0", "above_valence_band_eV": 2.38, "below_conduction_band_eV": 3.32}, {"charges": "0/-3", "above_valence_band_eV": 4.73, "below_conduction_band_eV": 0.96}, {"charges": "-3/-4", "above_valence_band_eV": 4.76, "below_conduction_band_eV": 0.93}], "formation_energy_with_fermi_level_at_valence_band_top_eV": {"+3": -4.06, "+2": -3.17, "+1": -1.49, "0": 0.88, "-1": 5.62, "-2": 10.35, "-3": 15.07, "-4": 19.84}, "formation_energy_with_fermi_level_in_mid_gap_eV": 0.88, "growth_for_these_energies": {"favours_the_defect": "most", "chemical_potentials_from_elements_at_0_K_eV": {"Ir": 0.0, "Sc": -7.52}, "in_equilibrium_with": ["elemental Ir", "solid IrO₂ from the Materials Project"]}, "unpaired_electrons": {"+3": 3, "+2": 2, "+1": 1, "0": 0, "-3": 1, "-4": 0}, "capture_of_a_carrier": {"charge_before": 1, "captures": "electron", "zero_phonon_line_eV": 3.32, "relaxation_energy_eV": 0.75, "mean_phonon_energy_meV": 77, "huang_rhys_factor": 9.7, "classical_barrier_to_nonradiative_capture_eV": 2.21, "emission_peak_if_radiative_eV": 2.57, "emission_width_at_300_K_eV": 0.59}}, "bader_charges": {"method": "Bader's partition of r²SCAN's density in our DFT code, on VASP's structures and spins, in units of e. They are usually much smaller than formal charges.", "by_the_cell's_charge": {"+3": {"guest": 2.3, "atom_that_it_replaces": 2.1, "nearest_neighbours": [{"element": "O", "count": 6, "mean_charge": -1.15, "in_the_perfect_crystal": -1.4}]}, "+2": {"guest": 2.06, "atom_that_it_replaces": 2.1, "nearest_neighbours": [{"element": "O", "count": 6, "mean_charge": -1.2, "in_the_perfect_crystal": -1.4}]}, "+1": {"guest": 1.76, "atom_that_it_replaces": 2.1, "nearest_neighbours": [{"element": "O", "count": 6, "mean_charge": -1.25, "in_the_perfect_crystal": -1.4}]}, "0": {"guest": 1.4, "atom_that_it_replaces": 2.1, "nearest_neighbours": [{"element": "O", "count": 6, "mean_charge": -1.28, "in_the_perfect_crystal": -1.4}]}, "−3": {"guest": 0.04, "atom_that_it_replaces": 2.1, "nearest_neighbours": [{"element": "O", "count": 2, "mean_charge": -1.28, "in_the_perfect_crystal": -1.4}]}, "−4": {"guest": -0.37, "atom_that_it_replaces": 2.1, "nearest_neighbours": [{"element": "O", "count": 2, "mean_charge": -1.29, "in_the_perfect_crystal": -1.4}]}}}, "second_code": {"method": "Our DFT code repeated the stable states in r²SCAN as single points on VASP's structures and spins, with its own PAW files and its own energies of the elements. It then searched each for a lower electronic state, with the spin free and the atoms held. The structures, the band edges, any change in a larger supercell and any hydrogen-like estimate are taken from the first calculation, so those aren't checked.", "levels_above_valence_band": {"(+3/+2)": {"VASP_eV": 0.89, "dft_eV": 0.99, "difference_as_percent_of_the_gap": 1.8}, "(+2/+1)": {"VASP_eV": 1.68, "dft_eV": 1.76, "difference_as_percent_of_the_gap": 1.5}, "(+1/0)": {"VASP_eV": 2.38, "dft_eV": 2.46, "difference_as_percent_of_the_gap": 1.4}, "(0/−3)": {"VASP_eV": 4.73, "dft_eV": 4.69, "difference_as_percent_of_the_gap": -0.7}, "(−3/−4)": {"VASP_eV": 4.76, "dft_eV": 4.74, "difference_as_percent_of_the_gap": -0.4}}, "formation_energy_from_the_elements_in_mid_gap": {"VASP_eV": 8.41, "dft_eV": 8.4, "difference_as_percent": -0.1}, "search_by_charge": {"+3": "It found no state more than 0.05 eV lower.", "+2": "It found no state more than 0.05 eV lower.", "+1": "It found no state more than 0.05 eV lower.", "0": "It found no state more than 0.05 eV lower.", "−3": "It found no state more than 0.05 eV lower.", "−4": "It found no state more than 0.05 eV lower."}}, "g0w0": {"method": "Our DFT code ran G₀W₀ from r²SCAN, without spin–orbit coupling, on the host's own cell, with a k-mesh of 2×2×2, and on the defect's closed shells, with the supercell's 80 sites and one k-point. A closed shell's quasiparticle gives the level with the atoms held, and our own code corrects that for the cell's size, taking its charge as a point. VASP's energy of the relaxation that follows is added where an electron leaves, and subtracted where one arrives. A level that takes several electrons at once is the mean of its steps. These levels weren't converged in the cell's size or checked against measurements, and a d or f level can depend strongly on the functional from which G₀W₀ starts.", "host's_gap_eV": 6.34, "levels": {"(+1/0)": {"r²SCAN's_level_as_percent_of_HSE06's_gap": 42, "G₀W₀'s_level_above_its_valence_band_eV": 2.57, "as_percent_of_its_gap": 40, "steps": [{"from_charge": 0, "to_charge": 1, "G₀W₀'s_level_with_the_atoms_held_eV": 1.84, "r²SCAN's_relaxation_energy_eV": 0.7, "change_in_a_larger_supercell_eV": 0.02}]}, "(−3/−4)": {"r²SCAN's_level_as_percent_of_HSE06's_gap": 84, "G₀W₀'s_level_above_its_valence_band_eV": 5.09, "as_percent_of_its_gap": 80, "steps": [{"from_charge": -4, "to_charge": -3, "G₀W₀'s_level_with_the_atoms_held_eV": 4.18, "change_in_a_larger_supercell_eV": 0.06}]}}}}, "HSE06": {"method": {"name": "HSE06 supercell at one k-point, with the atoms relaxed from where r²SCAN left them after a search in PBEsol, and corrected for its size, with r²SCAN's changes of energy in a larger supercell of 160 atoms", "program": "Our DFT code, after the semilocal runs in VASP 6.6.1, with our own scripts for the search, the relaxations and the size correction", "known_error": "As it's run here, against 33 measured levels of 4d and 5d metals on a site (21 in Si or Ge), this method was 0.12 eV off on average, or 10% of the gap (32% at worst), and mostly too high, where guessing mid-gap is 26% off. Any that it didn't find in the gap (6) count as at its edge. That passed our mark. The tests of the method as it's run here weren't blind: the calculation, and our rules for which values count, were refined after results on those cases had been seen, though nothing was fitted to them."}, "values": {"host_band_gap_eV": 5.71, "stable_charges": [3, 2, 1, 0, -1, -3, -4], "further_charges_may_be_stable": true, "transition_levels": [{"charges": "+3/+2", "above_valence_band_eV": 0.7, "below_conduction_band_eV": 5.01}, {"charges": "+2/+1", "above_valence_band_eV": 1.54, "below_conduction_band_eV": 4.18}, {"charges": "+1/0", "above_valence_band_eV": 2.42, "below_conduction_band_eV": 3.29}, {"charges": "0/-1", "above_valence_band_eV": 4.86}, {"charges": "-1/-3", "above_valence_band_eV": 4.89, "below_conduction_band_eV": 0.83}, {"charges": "-3/-4", "above_valence_band_eV": 4.96, "below_conduction_band_eV": 0.75}], "capture_of_a_carrier": {"charge_before": 1, "captures": "electron", "zero_phonon_line_eV": 3.29, "relaxation_energy_eV": 0.94, "mean_phonon_energy_meV": 79, "huang_rhys_factor": 11.9, "classical_barrier_to_nonradiative_capture_eV": 1.47, "emission_peak_if_radiative_eV": 2.35, "emission_width_at_300_K_eV": 0.67}}}, "DD-RSH-CAM": {"method": {"name": "DD-RSH-CAM supercell at one k-point, with the atoms relaxed from where r²SCAN left them after a search in PBEsol, and corrected for its size, with r²SCAN's changes of energy in a larger supercell of 160 atoms", "program": "Our DFT code, after the semilocal runs in VASP 6.6.1, with our own scripts for the search, the relaxations and the size correction", "known_error": "As it's run here, against 31 measured levels of 4d and 5d metals on a site (21 in Si or Ge), this method was 0.17 eV off on average, or 13% of the gap (32% at worst), and mostly too high, where guessing mid-gap is 25% off. Any that it didn't find in the gap (6) count as at its edge. That passed our mark. It gave no value for 2 more. The tests of the method as it's run here weren't blind: the calculation, and our rules for which values count, were refined after results on those cases had been seen, though nothing was fitted to them."}, "values": {"host_band_gap_eV": 7.28, "stable_charges": [3, 2, 1, 0, -1, -3, -4], "transition_levels": [{"charges": "+3/+2", "above_valence_band_eV": 1.24, "below_conduction_band_eV": 6.04}, {"charges": "+2/+1", "above_valence_band_eV": 2.15, "below_conduction_band_eV": 5.13}, {"charges": "+1/0", "above_valence_band_eV": 3.1, "below_conduction_band_eV": 4.18}, {"charges": "0/-1", "above_valence_band_eV": 5.61, "below_conduction_band_eV": 1.66}, {"charges": "-1/-3", "above_valence_band_eV": 5.87, "below_conduction_band_eV": 1.4}, {"charges": "-3/-4", "above_valence_band_eV": 6.05, "below_conduction_band_eV": 1.23}], "capture_of_a_carrier": {"charge_before": 1, "captures": "electron", "zero_phonon_line_eV": 4.18, "relaxation_energy_eV": 1.04, "mean_phonon_energy_meV": 81, "huang_rhys_factor": 12.8, "classical_barrier_to_nonradiative_capture_eV": 2.37, "emission_peak_if_radiative_eV": 3.14, "emission_width_at_300_K_eV": 0.71}}}}, "formation_energy_from_the_elements_in_mid_gap": {"about": "The guest comes from its element at 0 K, and any atom that it replaces returns to its own, so no compound limits their chemical potentials. The Fermi level is in the middle of HSE06's gap, and each method has its own lowest charge there. The elements have r²SCAN's structures and magnetic orders in each method, but for weak moments and moves worth under 0.05 eV, and any change that r²SCAN found in a larger supercell is added in each. Unless it's noted otherwise, the r²SCAN and rev-vdW-DF2 values are VASP's, shifted by our DFT code's difference from it on single points in r²SCAN. The HSE06 value comes from the same code and supercells as its levels, with no dispersion forces. The rev-vdW-DF2 value comes from single points in VASP on r²SCAN's structures and spins, at each charge within 0.5 eV of the lowest in r²SCAN. HSE06's and rev-vdW-DF2's formation energies haven't been checked against measurements. HSE06's value rests on elemental Ir and Sc, and a hybrid is poorly suited to a metal with partly filled d bands.", "r²SCAN": {"program": "VASP, shifted towards our DFT code", "charge": 0, "energy_eV": 8.4}, "HSE06": {"program": "our DFT code", "charge": 0, "energy_eV": 8.09, "by_charge_with_fermi_level_at_valence_band_top_eV": {"+3": 3.43, "+2": 4.13, "+1": 5.67, "0": 8.09, "−1": 12.95, "−3": 22.72, "−4": 27.68}}, "rev-vdW-DF2": {"program": "VASP, shifted towards our DFT code", "charge": 0, "energy_eV": 8.31}, "agreement": {"on_the_sign": "they agree", "spread_eV": 0.31, "spread_as_percent_of_the_mean_size": 4}}, "explaining_quantities": {"about": "These are for the first supercell, and the charges that came out stable, except those whose energy is only an estimate. Each functional relaxes from the last one's structure, and stops once it's predicted to gain under 8 meV more (16 in r²SCAN, after its first step), so distances may be a few hundredths of an Å off its own minimum, or still the last one's. One k-point can split bonds that should be equal, by as much as 6% for a soft centre in a narrow gap, and so a splitting of that size doesn't show a real distortion. A guest's move off its site may be false too. Orbitals are Kohn–Sham ones at the supercell's one k-point, which misses the band edges, and count from that functional's own valence-band top with no correction for the cell's charge, so they aren't transition levels. The nearest atoms needn't all be bonded.", "host_band_edges_on_r²SCAN's_structure_with_the_mean_potentials_aligned": {"r²SCAN": {"valence_band_top_eV": 0.0, "conduction_band_bottom_eV": 4.45}, "HSE06": {"valence_band_top_eV": -0.68, "conduction_band_bottom_eV": 5.02}}, "host_static_permittivity_in_r²SCAN_principal_values": [15.6, 15.6, 15.6], "r²SCAN": {"moments_and_shares": "within VASP's atomic spheres", "nearest_atoms_of_the_replaced_atom_Å": {"O": [2.12, 2.12, 2.12, 2.12, 2.12, 2.12]}, "by_charge": {"+3": {"nearest_atoms_Å": {"O": [1.95, 1.95, 1.95, 1.95, 1.95, 1.95]}, "guest_off_its_site_Å": 0.0, "largest_move_of_a_host_atom_Å": 0.19, "the_cell's_moment_μB": 3, "moment_on_the_guest_μB": 1.59, "highest_filled_orbital": {"eV": -0.16, "percent_on_the_guest": 0}, "lowest_empty_orbital": {"eV": 0.8, "percent_on_the_guest": 55}}, "+2": {"no_atom_moved_in_this_functional": true, "guest_off_its_site_Å": 0.0, "largest_move_of_a_host_atom_Å": 0.13, "the_cell's_moment_μB": 2, "moment_on_the_guest_μB": 1.24, "highest_filled_orbital": {"eV": 0.77, "percent_on_the_guest": 56}, "lowest_empty_orbital": {"eV": 1.31, "percent_on_the_guest": 64}}, "+1": {"nearest_atoms_Å": {"O": [2.06, 2.06]}, "guest_off_its_site_Å": 0.0, "largest_move_of_a_host_atom_Å": 0.09, "the_cell's_moment_μB": 1, "moment_on_the_guest_μB": 0.71, "highest_filled_orbital": {"eV": 1.33, "percent_on_the_guest": 67}, "lowest_empty_orbital": {"eV": 1.77, "percent_on_the_guest": 70}}, "0": {"no_atom_moved_in_this_functional": true, "nearest_atoms_Å": {"O": [2.1, 2.1, 2.1, 2.1, 2.1, 2.1]}, "guest_off_its_site_Å": 0.0, "largest_move_of_a_host_atom_Å": 0.02, "the_cell's_moment_μB": 0, "highest_filled_orbital": {"eV": 1.87, "percent_on_the_guest": 73}, "lowest_empty_orbital": {"eV": 4.68, "percent_on_the_guest": 46}}, "-3": {"nearest_atoms_Å": {"O": [2.61, 2.76], "Sc": [2.64, 2.77]}, "guest_off_its_site_Å": 1.19, "largest_move_of_a_host_atom_Å": 0.42, "the_cell's_moment_μB": 1, "moment_on_the_guest_μB": 0.84, "highest_filled_orbital": {"eV": 2.36, "percent_on_the_guest": 80}, "lowest_empty_orbital": {"eV": 3.62, "percent_on_the_guest": 78}}, "-4": {"nearest_atoms_Å": {"O": [2.07, 2.67], "Sc": [2.56, 2.65, 2.77]}, "guest_off_its_site_Å": 1.26, "largest_move_of_a_host_atom_Å": 0.48, "the_cell's_moment_μB": 0, "highest_filled_orbital": {"eV": 3.04, "percent_on_the_guest": 80}, "lowest_empty_orbital": {"eV": 4.83, "percent_on_the_guest": 1}}}}, "HSE06": {"moments_and_shares": "Hirshfeld's and Voronoi's, in our DFT code", "nearest_atoms_of_the_replaced_atom_Å": {"O": [2.12, 2.12, 2.12, 2.12, 2.12, 2.12]}, "by_charge": {"+3": {"nearest_atoms_Å": {"O": [1.92, 1.92, 1.92, 1.92, 1.92, 1.92]}, "guest_off_its_site_Å": 0.0, "largest_move_of_a_host_atom_Å": 0.22, "the_cell's_moment_μB": 3, "moment_on_the_guest_μB": 1.68, "highest_filled_orbital": {"eV": -0.17, "percent_on_the_guest": 0}, "lowest_empty_orbital": {"eV": 1.86, "percent_on_the_guest": 51}}, "+2": {"guest_off_its_site_Å": 0.0, "largest_move_of_a_host_atom_Å": 0.15, "the_cell's_moment_μB": 2, "moment_on_the_guest_μB": 1.29, "highest_filled_orbital": {"eV": 0.67, "percent_on_the_guest": 45}, "lowest_empty_orbital": {"eV": 2.53, "percent_on_the_guest": 57}}, "+1": {"nearest_atoms_Å": {"O": [2.0, 2.0, 2.01, 2.01, 2.06, 2.07]}, "guest_off_its_site_Å": 0.0, "largest_move_of_a_host_atom_Å": 0.12, "the_cell's_moment_μB": 1, "moment_on_the_guest_μB": 0.72, "highest_filled_orbital": {"eV": 1.26, "percent_on_the_guest": 55}, "lowest_empty_orbital": {"eV": 3.27, "percent_on_the_guest": 63}}, "0": {"nearest_atoms_Å": {"O": [2.09, 2.09, 2.09, 2.09, 2.09, 2.1]}, "guest_off_its_site_Å": 0.01, "largest_move_of_a_host_atom_Å": 0.03, "the_cell's_moment_μB": 0, "highest_filled_orbital": {"eV": 1.79, "percent_on_the_guest": 63}, "lowest_empty_orbital": {"eV": 5.96, "percent_on_the_guest": 0}}, "-1": {"nearest_atoms_Å": {"O": [2.12, 2.12, 2.12, 2.13, 2.45, 2.45]}, "guest_off_its_site_Å": 0.0, "largest_move_of_a_host_atom_Å": 0.35, "the_cell's_moment_μB": 1, "moment_on_the_guest_μB": 0.76, "highest_filled_orbital": {"eV": 3.06, "percent_on_the_guest": 59}, "lowest_empty_orbital": {"eV": 5.96, "percent_on_the_guest": 1}}, "-3": {"nearest_atoms_Å": {"O": [2.67, 2.76], "Sc": [2.63, 2.75]}, "guest_off_its_site_Å": 1.19, "largest_move_of_a_host_atom_Å": 0.43, "the_cell's_moment_μB": 1, "moment_on_the_guest_μB": 0.84, "highest_filled_orbital": {"eV": 2.65, "percent_on_the_guest": 50}, "lowest_empty_orbital": {"eV": 5.2, "percent_on_the_guest": 66}}, "-4": {"nearest_atoms_Å": {"O": [2.05, 2.67], "Sc": [2.55, 2.64, 2.78]}, "guest_off_its_site_Å": 1.26, "largest_move_of_a_host_atom_Å": 0.47, "the_cell's_moment_μB": 0, "highest_filled_orbital": {"eV": 3.31, "percent_on_the_guest": 69}, "lowest_empty_orbital": {"eV": 6.09, "percent_on_the_guest": 1}}}}, "DD-RSH-CAM": {"moments_and_shares": "Hirshfeld's and Voronoi's, in our DFT code", "nearest_atoms_of_the_replaced_atom_Å": {"O": [2.12, 2.12, 2.12, 2.12, 2.12, 2.12]}, "by_charge": {"+3": {"nearest_atoms_Å": {"O": [1.91, 1.91, 1.91, 1.91, 1.91, 1.91]}, "guest_off_its_site_Å": 0.0, "largest_move_of_a_host_atom_Å": 0.23, "the_cell's_moment_μB": 3, "moment_on_the_guest_μB": 1.81, "highest_filled_orbital": {"eV": -0.18, "percent_on_the_guest": 0}, "lowest_empty_orbital": {"eV": 3.12, "percent_on_the_guest": 54}}, "+2": {"nearest_atoms_Å": {"O": [1.96, 1.96, 1.96, 1.96, 1.96, 1.96]}, "guest_off_its_site_Å": 0.0, "largest_move_of_a_host_atom_Å": 0.16, "the_cell's_moment_μB": 2, "moment_on_the_guest_μB": 1.39, "highest_filled_orbital": {"eV": 0.56, "percent_on_the_guest": 42}, "lowest_empty_orbital": {"eV": 3.9, "percent_on_the_guest": 60}}, "+1": {"nearest_atoms_Å": {"O": [2.0, 2.0, 2.06, 2.06]}, "guest_off_its_site_Å": 0.0, "largest_move_of_a_host_atom_Å": 0.13, "the_cell's_moment_μB": 1, "moment_on_the_guest_μB": 0.76, "highest_filled_orbital": {"eV": 1.17, "percent_on_the_guest": 54}, "lowest_empty_orbital": {"eV": 4.74, "percent_on_the_guest": 65}}, "0": {"nearest_atoms_Å": {"O": [2.09, 2.09, 2.09, 2.09, 2.09, 2.09]}, "guest_off_its_site_Å": 0.01, "largest_move_of_a_host_atom_Å": 0.03, "the_cell's_moment_μB": 0, "highest_filled_orbital": {"eV": 1.68, "percent_on_the_guest": 62}, "lowest_empty_orbital": {"eV": 7.51, "percent_on_the_guest": 27}}, "-1": {"nearest_atoms_Å": {"O": [2.13, 2.13, 2.13, 2.13, 2.46, 2.46]}, "guest_off_its_site_Å": 0.0, "largest_move_of_a_host_atom_Å": 0.35, "the_cell's_moment_μB": 1, "moment_on_the_guest_μB": 0.8, "highest_filled_orbital": {"eV": 3.0, "percent_on_the_guest": 58}, "lowest_empty_orbital": {"eV": 7.53, "percent_on_the_guest": 1}}, "-3": {"nearest_atoms_Å": {"O": [2.75, 2.78], "Sc": [2.64, 2.75]}, "guest_off_its_site_Å": 1.18, "largest_move_of_a_host_atom_Å": 0.48, "the_cell's_moment_μB": 1, "moment_on_the_guest_μB": 0.89, "highest_filled_orbital": {"eV": 3.12, "percent_on_the_guest": 53}, "lowest_empty_orbital": {"eV": 6.95, "percent_on_the_guest": 64}}, "-4": {"nearest_atoms_Å": {"O": [2.06, 2.7], "Sc": [2.54, 2.62, 2.79]}, "guest_off_its_site_Å": 1.27, "largest_move_of_a_host_atom_Å": 0.49, "the_cell's_moment_μB": 0, "highest_filled_orbital": {"eV": 3.67, "percent_on_the_guest": 64}, "lowest_empty_orbital": {"eV": 7.64, "percent_on_the_guest": 1}}}}}, "structure": {"host": {"relaxed_in": "r²SCAN", "relaxed_by": "our DFT code", "cell": {"a": 9.834}, "sites": [["Sc", "8a", 0, 0, 0], ["Sc", "24d", 0.2859, 0, 0.25], ["O", "48e", 0.0955, 0.1415, 0.6312]], "starting_structure": "a measured one from the Crystallography Open Database"}, "defect_in_r²SCAN": {"supercell_vectors_Å": [[0.0, 0.0, -9.834], [0.0, 9.834, 0.0], [9.834, 0.0, 0.0]], "the_16_nearest_atoms_from_the_guest_by_charge_Å": {"+3": [["O", -0.79, 1.3, 1.21], ["O", -1.21, 0.79, -1.3], ["O", -1.3, -1.21, 0.79], ["O", 1.3, 1.21, -0.79], ["O", 1.21, -0.79, 1.3], ["O", 0.79, -1.3, -1.21], ["Sc", -2.51, 2.13, 0.0], ["Sc", -2.13, 0.0, 2.51], ["Sc", 2.51, -2.13, 0.0], ["Sc", 0.0, -2.51, 2.13], ["Sc", 2.13, 0.0, -2.51], ["Sc", 0.0, 2.51, -2.13], ["Sc", -2.84, -0.05, -2.49], ["Sc", -2.49, -2.84, -0.05], ["Sc", 2.84, 0.05, 2.49], ["Sc", 2.49, 2.84, 0.05]], "+2": [["O", 0.84, -1.32, -1.23], ["O", 1.23, -0.84, 1.32], ["O", -0.85, 1.32, 1.23], ["O", -1.23, 0.85, -1.32], ["O", -1.32, -1.23, 0.84], ["O", 1.32, 1.23, -0.84], ["Sc", 2.49, -2.12, -0.01], ["Sc", 2.12, 0.01, -2.49], ["Sc", 0.0, -2.49, 2.12], ["Sc", -0.01, 2.5, -2.12], ["Sc", -2.12, -0.01, 2.5], ["Sc", -2.5, 2.12, 0.01], ["Sc", 2.82, 0.04, 2.48], ["Sc", 2.48, 2.83, 0.04], ["Sc", 0.04, 2.48, 2.82], ["Sc", -0.04, -2.48, -2.82]], "+1": [["O", -1.34, -1.24, 0.88], ["O", 1.34, 1.24, -0.88], ["O", -1.26, 0.89, -1.34], ["O", 1.27, -0.89, 1.33], ["O", -0.9, 1.36, 1.25], ["O", 0.91, -1.36, -1.25], ["Sc", 0.01, -2.47, 2.1], ["Sc", -0.01, 2.47, -2.1], ["Sc", -2.1, 0.0, 2.47], ["Sc", 2.1, 0.0, -2.48], ["Sc", -2.48, 2.12, 0.01], ["Sc", 2.48, -2.12, -0.01], ["Sc", 0.02, 2.46, 2.81], ["Sc", 2.46, 2.81, 0.03], ["Sc", -0.02, -2.46, -2.81], ["Sc", 2.81, 0.03, 2.46]], "0": [["O", -1.38, -1.27, 0.93], ["O", -0.93, 1.38, 1.27], ["O", -1.27, 0.94, -1.38], ["O", 0.94, -1.38, -1.27], ["O", 1.28, -0.93, 1.38], ["O", 1.38, 1.28, -0.93], ["Sc", -2.09, 0.0, 2.45], ["Sc", 0.01, -2.45, 2.09], ["Sc", -2.45, 2.09, 0.0], ["Sc", 2.09, 0.01, -2.46], ["Sc", 0.0, 2.46, -2.09], ["Sc", 2.46, -2.09, -0.01], ["Sc", -2.45, -2.8, -0.02], ["Sc", -0.01, -2.45, -2.8], ["Sc", -2.8, -0.01, -2.45], ["Sc", 2.81, 0.02, 2.45]], "-3": [["O", -1.09, 1.58, -0.54], ["O", 1.49, -1.35, -0.22], ["O", -1.17, -0.95, 2.14], ["Sc", 0.23, -1.97, -1.75], ["O", 2.03, 1.87, -0.09], ["Sc", 2.39, 0.36, -1.35], ["Sc", -2.46, 0.33, -1.38], ["O", -1.06, -0.48, -2.68], ["Sc", 0.44, 2.86, -1.05], ["O", -0.76, 1.97, 2.41], ["O", 1.76, -0.71, 2.62], ["O", -0.6, -3.19, -0.25], ["Sc", -2.05, -2.35, 1.01], ["O", -3.26, -0.9, 0.14], ["O", 1.27, 1.84, -2.65], ["Sc", -2.11, 2.54, 1.06]], "-4": [["O", -1.23, 1.59, -0.38], ["O", 1.48, -1.43, -0.14], ["Sc", 0.16, -1.97, -1.63], ["Sc", 2.32, 0.29, -1.26], ["O", 1.98, 1.79, 0.05], ["Sc", -2.47, 0.26, -1.25], ["O", -1.29, -1.01, 2.28], ["Sc", 0.37, 2.71, -0.93], ["O", -1.15, -0.52, -2.62], ["O", -0.83, 1.94, 2.55], ["O", -0.65, -3.24, -0.15], ["O", 1.71, -0.77, 2.76], ["Sc", -2.09, -2.38, 1.11], ["O", 1.24, 1.82, -2.57], ["O", 1.63, -0.94, -2.9], ["O", -3.32, -0.95, 0.25]]}}}, "notes": {"on all the methods": ["Charges from +4 to −4 were calculated, in a supercell of 80 atoms whose images lie 9.8 Å apart. There, at one mean-value k-point, away from Γ, VASP relaxed 148 defect structures with PBEsol, and then, with r²SCAN, the best at each charge that the defect held. A relaxation stops, often at its first step in the second functional, once it is predicted to gain under 4 meV more in the first or 8 meV in the second (16 after its first step), and that gain is counted. One that runs out of steps may have up to 50 meV left. The size correction (after Kumagai and Oba) uses a static permittivity of 15.6. Of the structures in PBEsol, 48 began from random distortions on the reported site, at charges of +3, +2, +1, 0, −1, −2, −3 and −4, and three of these came to no usable end. Where PBEsol left other forms near the best there, the lowest few were relaxed in r²SCAN too. Last, eleven in PBEsol began from the best structure of a nearby charge. That stage found no clearly lower state that is counted. Each of two sites of Sc had its own search through the charges. The numbers here are for the site Sc1, on which the defect costs least in r²SCAN, to within 0.1 eV, in mid-gap.", "The levels on the other site are only for information, and are from r²SCAN's energies in the first supercell, counted from HSE06's valence-band top. On Sc2 it costs 0.82 eV more in mid-gap, and has (+4/+3) at 0.18 eV; (+3/+2) at 1.06 eV; (+2/+1) at 1.69 eV; (+1/0) at 2.70 eV; (0/−2) at 3.92 eV; (−2/−4) at 4.77 eV.", "An electron that might trap itself beside it wasn't sought.", "Only the nearest neighbours are listed, so longer bonds may be left out.", "An element's sites are numbered in the order in which the structure lists them.", "Every value leaves out spin–orbit coupling, which in r²SCAN hardly changes the host's gap. It is strong in the 5d shell of Ir, so any level or spin that involves that shell is less sure.", "The host was relaxed with its symmetry kept. On a coarser k-mesh that both codes took, VASP's gap with the supercell's PAW files differs from our DFT code's in HSE06 by −0.010 eV (−0.2%), and in DD-RSH-CAM by +0.015 eV (+0.2%).", "DD-RSH-CAM's share of exact exchange comes from the electronic permittivity in r²SCAN, and wasn't made self-consistent. Fitted to the screening in the random-phase approximation on r²SCAN's bands, its inverse range is 1.45 Å⁻¹.", "The search can still miss a lower structure. In 91 settled defects of a random sample, twelve further random starting structures at each charge that they held lowered the least energy at some Fermi level by over 0.1 eV in 11, in r²SCAN's first supercell. The median of those falls was 0.4 eV (17% of the gap), and the largest 1.9 eV. Counting unstable charges too, 27 of 424 states fell by over 0.1 eV. This record's values include no such further random structures.", "To scale any error here, 0.1 eV is 1.8% of this crystal's gap in HSE06. The tests and other runs of ours that the methods' notes cite mostly used earlier builds of the programs."], "on r²SCAN": ["Aligned by the mean electrostatic potential, HSE06's valence-band top lies 0.68 eV below r²SCAN's, and its conduction-band bottom 0.57 eV above r²SCAN's, whose gap is 4.45 eV with the supercell's settings. Unless it is said below, a deep level stays put while those edges move, so its depth changes by that edge's shift.", "With r²SCAN, VASP also relaxed the states that are stable or nearly so in a larger supercell, of 160 atoms whose images lie 13.9 Å apart, and corrected them likewise. That changed their energies by +0.04 eV at +3, +0.01 eV at +2, 0.00 eV at +1, +0.01 eV at 0, −0.01 eV at −1, −0.03 eV at −2, −0.04 eV at −3 and +0.02 eV at −4. The results include those changes, while the structures and the relaxation that follows a capture are the first cell's. Any other charge takes the change of the nearest one that was repeated. Counting from the valence-band top, the first cell alone gave (+3/+2) at 0.92 eV; (+2/+1) at 1.69 eV; (+1/0) at 2.36 eV; (0/−4) at 4.74 eV.", "The level (0/−3) takes more than one electron at once, but there the charge −1 lies 0.01 eV higher and −2 lies 0.00 eV higher, so near that a negative U isn't shown.", "At a charge of 0, it has 6 O at 2.10 Å, where Sc had 6 O at 2.12 Å. At a charge of +3, with three unpaired electrons and 57% of the atoms' spin on one Ir, it has 6 O at 1.95 Å, where Sc had 6 O at 2.12 Å. At a charge of −3, with one unpaired electron and 81% of the atoms' spin on one Ir, it has 2 O at 2.01 Å, where Sc had 6 O at 2.12 Å (of which 4 O are now 2.61 to 3.23 Å away), and lies 1.2 Å off the site.", "At a charge of −2 it or the atoms near it can rearrange, but the best such structure that was found misses being stable by 0.00 eV where it comes nearest: it has 4 O at 2.10 to 2.14 Å, where Sc had 6 O at 2.12 Å (of which 2 O are now 2.76 to 3.05 Å away), and one O atom has moved 1.2 Å away from the defect's site.", "At a charge of +1 the defect can capture an electron from the conduction-band bottom, which frees 3.32 eV. The atoms then move, by 0.9 amu^½ Å in mass-weighted distance, and give 0.75 eV to phonons, so the emission peaks at 2.57 eV. Of that relaxation, 0.33 eV is the correction for the cell's size, mostly for the ions' polarisation beyond it. The motion and its forces are only those within the cell. By the forces that set off that motion, the phonons' mean energy is 77 meV, and so the Huang–Rhys factor is 9.7. That makes the band 0.56 eV wide at half its height in the cold, and 0.59 eV at 300 K. The two states' parabolas cross 2.2 eV up, which is the classical barrier to capture without light. Any error in HSE06's gap passes into these energies. Stiff modes rule the phonons' mean energy, so the Huang–Rhys factor is a lower bound. This isn't the light of a transition within Ir's own d or f shells, which wasn't calculated. In our tests of an earlier version of this method in GaN, emission peaks were 0.15 to 0.9 eV too low, or 4 to 26% of its gap.", "Where Ir has a partly filled d or f shell, its levels are less sure, since r²SCAN misplaces such a shell.", "O₂ is taken as no richer than at 1000 K and 1 bar, and all else is at 0 K. With the Fermi level less than 1.58 eV above the valence-band top, or less than 0.73 eV below the conduction-band bottom, its energy is below zero, so it would form until it had pushed the Fermi level back.", "The size correction reaches 1.7 eV in the first supercell, so the energy at a charge of −4 is less sure. Its structure at a charge of −4 isn't described here, and may differ by bonds that are broken or made. HSE06 often makes so wide a gap too narrow, by a few tenths of an eV or, in the widest, by over 2 eV, so levels may lie further from one edge or both than is given, and one just inside the true gap may be missed. The edges' error also passes into the formation energies of charged states, and of those with a shallow or localised carrier.", "The chemical potentials rest on energies at 0 K in r²SCAN, by our DFT code, of the elements, the host and any competing phases, each relaxed within its symmetry and searched for lower magnetic states in small cells. Those phases were picked from lists of known and predicted crystals by earlier calculations and learned potentials' estimates, so one may have been missed. Unmeasured cells that seem to be only the host with a little of the guest weren't counted."], "on HSE06": ["Our DFT code then relaxed the perfect cell and eight of the defect's structures in HSE06, on the same lattice. The perfect cell's atoms moved by up to 0.01 Å, which gained 0.01 eV, and the defect's structures were given the same moves beforehand. The valence-band top and the gap of 5.71 eV are HSE06's by our DFT code for the crystal's own cell, whose atoms were relaxed likewise, but on a k-mesh and with its symmetry kept. That widened the gap by 0.02 eV.", "At each structure's end our DFT code searched for a lower electronic state, with the net spin free. The atoms were held in that search, so it can miss a state that is lower only once they have moved. For the states that count it found none more than 0.03 eV lower.", "With r²SCAN, VASP also relaxed the states that are stable or nearly so in a larger supercell, of 160 atoms whose images lie 13.9 Å apart, and corrected them likewise. That changed their energies by +0.04 eV at +3, +0.01 eV at +2, 0.00 eV at +1, +0.01 eV at 0, −0.01 eV at −1, −0.03 eV at −2, −0.04 eV at −3 and +0.02 eV at −4. HSE06 wasn't run in that cell, and its energies at those charges are given the same changes. Any other charge takes the change of the nearest one that was repeated.", "As the Fermi level rises through the gap, the defect's charge goes from +3 to +2, then +1, then 0, then −1, then −3, then −4. (+3/+2) lies 0.70 eV above the valence-band top and 5.01 eV below the conduction-band bottom. (+2/+1) lies 1.54 eV above the valence-band top and 4.18 eV below the conduction-band bottom. (+1/0) lies 2.42 eV above the valence-band top and 3.29 eV below the conduction-band bottom. (0/−1) lies 4.86 eV above the valence-band top and 0.85 eV below the conduction-band bottom. (−1/−3) lies 4.89 eV above the valence-band top and 0.83 eV below the conduction-band bottom. It takes more than one electron at once, but there the charge −2 lies 0.09 eV higher, so near that a negative U isn't shown. (−3/−4) lies 4.96 eV above the valence-band top and 0.75 eV below the conduction-band bottom.", "Counting from the valence-band top, the study from r²SCAN's energies, in HSE06's gap of 5.69 eV on r²SCAN's structure, has (+3/+2) at 0.89 eV; (+2/+1) at 1.67 eV; (+1/0) at 2.37 eV; (0/−3) at 4.73 eV; (−3/−4) at 4.76 eV.", "At a charge of 0, it has 6 O at 2.09 Å, where Sc had 6 O at 2.12 Å. At a charge of +1, with one unpaired electron and 71% of the atoms' spin on one Ir, it has 6 O at 2.00 to 2.07 Å, where Sc had 6 O at 2.12 Å. At a charge of −1, with one unpaired electron and 76% of the atoms' spin on one Ir, it has 6 O at 2.12 to 2.45 Å, where Sc had 6 O at 2.12 Å. At a charge of +3, with three unpaired electrons and 56% of the atoms' spin on one Ir, it has 6 O at 1.92 Å, where Sc had 6 O at 2.12 Å.", "At a charge of −2 it can rearrange, but the best such structure that was found misses being stable by 0.09 eV where it comes nearest: it has 4 O at 2.10 to 2.14 Å, where Sc had 6 O at 2.12 Å (of which 2 O are now 2.76 to 3.05 Å away), and one O atom has moved 1.1 Å away from the defect's site.", "The defect's own relaxation in HSE06 gained 0.06 eV at +3, 0.04 eV at +2, 0.05 eV at +1, 0.00 eV at 0, 0.01 eV at −1, 0.02 eV at −2, 0.03 eV at −3 and 0.03 eV at −4.", "At a charge of +1 the defect can capture an electron from the conduction-band bottom, which frees 3.29 eV. The atoms then move, by 1.1 amu^½ Å in mass-weighted distance, and give 0.94 eV to phonons, so the emission peaks at 2.35 eV. Of that relaxation, 0.34 eV is the correction for the cell's size, mostly for the ions' polarisation beyond it. The motion and its forces are only those within the cell. By the forces that set off that motion, the phonons' mean energy is 79 meV, and so the Huang–Rhys factor is 12. That makes the band 0.64 eV wide at half its height in the cold, and 0.67 eV at 300 K. The two states' parabolas cross 1.5 eV up, which is the classical barrier to capture without light. Any error in HSE06's gap passes into these energies. Stiff modes rule the phonons' mean energy, so the Huang–Rhys factor is a lower bound. This isn't the light of a transition within Ir's own d or f shells, which wasn't calculated. This hybrid's light, as it's calculated here, wasn't checked against measurement.", "Where Ir has a partly filled d or f shell, its levels are less sure, since its starting structures and spins come from semilocal functionals, and a hybrid too can misplace such a shell.", "HSE06 often makes so wide a gap too narrow, by a few tenths of an eV or, in the widest, by over 2 eV, so levels may lie further from one edge or both than is given, and one just inside the true gap may be missed."], "on DD-RSH-CAM": ["Our DFT code then relaxed the perfect cell and eight of the defect's structures in DD-RSH-CAM, on the same lattice. The perfect cell's atoms moved by up to 0.01 Å, which gained 0.05 eV, and the defect's structures were given the same moves beforehand. The valence-band top and the gap of 7.28 eV are DD-RSH-CAM's by our DFT code for the crystal's own cell, whose atoms were relaxed likewise, but on a k-mesh and with its symmetry kept. That widened the gap by 0.05 eV. DD-RSH-CAM's share of exact exchange falls from 100% at short range to 24% at long range, which is the inverse of the crystal's electronic permittivity, and is half way between at 0.3 Å.", "At each structure's end our DFT code searched for a lower electronic state, with the net spin free. The atoms were held in that search, so it can miss a state that is lower only once they have moved. For the states that count it found none more than 0.03 eV lower.", "With r²SCAN, VASP also relaxed the states that are stable or nearly so in a larger supercell, of 160 atoms whose images lie 13.9 Å apart, and corrected them likewise. That changed their energies by +0.04 eV at +3, +0.01 eV at +2, 0.00 eV at +1, +0.01 eV at 0, −0.01 eV at −1, −0.03 eV at −2, −0.04 eV at −3 and +0.02 eV at −4. DD-RSH-CAM wasn't run in that cell, and its energies at those charges are given the same changes. Any other charge takes the change of the nearest one that was repeated.", "As the Fermi level rises through the gap, the defect's charge goes from +3 to +2, then +1, then 0, then −1, then −3, then −4. (+3/+2) lies 1.24 eV above the valence-band top and 6.04 eV below the conduction-band bottom. (+2/+1) lies 2.15 eV above the valence-band top and 5.13 eV below the conduction-band bottom. (+1/0) lies 3.10 eV above the valence-band top and 4.18 eV below the conduction-band bottom. (0/−1) lies 5.61 eV above the valence-band top and 1.66 eV below the conduction-band bottom. (−1/−3) lies 5.87 eV above the valence-band top and 1.40 eV below the conduction-band bottom. It takes more than one electron at once (negative U), and there the charge −2 lies 0.19 eV higher. (−3/−4) lies 6.05 eV above the valence-band top and 1.23 eV below the conduction-band bottom.", "Counting from the valence-band top, the study from r²SCAN's energies, in HSE06's gap of 5.7 eV, has (+3/+2) at 0.89 eV; (+2/+1) at 1.67 eV; (+1/0) at 2.37 eV; (0/−3) at 4.73 eV; (−3/−4) at 4.76 eV. That puts (+3/+2) 4.80 eV, (+2/+1) 4.02 eV, (+1/0) 3.32 eV, (0/−3) 0.96 eV and (−3/−4) 0.93 eV below HSE06's conduction-band bottom.", "At a charge of 0, it has 6 O at 2.09 Å, where Sc had 6 O at 2.12 Å. At a charge of −1, with one unpaired electron and 78% of the atoms' spin on one Ir, it has 6 O at 2.13 to 2.46 Å, where Sc had 6 O at 2.12 Å. At a charge of +2, with two unpaired electrons and 70% of the atoms' spin on one Ir, it has 6 O at 1.96 Å, where Sc had 6 O at 2.12 Å. At a charge of +3, with three unpaired electrons and 60% of the atoms' spin on one Ir, it has 6 O at 1.91 Å, where Sc had 6 O at 2.12 Å.", "At a charge of −2 it can rearrange, but the best such structure that was found misses being stable by 0.19 eV where it comes nearest: it has 4 O at 2.11 to 2.16 Å, where Sc had 6 O at 2.12 Å (of which 2 O are now 2.79 to 3.01 Å away), and one O atom has moved 1.0 Å away from the defect's site.", "The defect's own relaxation in DD-RSH-CAM gained 0.15 eV at +3, 0.09 eV at +2, 0.07 eV at +1, 0.01 eV at 0, 0.01 eV at −1, 0.08 eV at −2, 0.08 eV at −3 and 0.08 eV at −4.", "At a charge of +1 the defect can capture an electron from the conduction-band bottom, which frees 4.18 eV. The atoms then move, by 1.1 amu^½ Å in mass-weighted distance, and give 1.04 eV to phonons, so the emission peaks at 3.14 eV. Of that relaxation, 0.35 eV is the correction for the cell's size, mostly for the ions' polarisation beyond it. The motion and its forces are only those within the cell. By the forces that set off that motion, the phonons' mean energy is 81 meV, and so the Huang–Rhys factor is 13. That makes the band 0.68 eV wide at half its height in the cold, and 0.71 eV at 300 K. The two states' parabolas cross 2.4 eV up, which is the classical barrier to capture without light. Any error in DD-RSH-CAM's gap passes into these energies. Stiff modes rule the phonons' mean energy, so the Huang–Rhys factor is a lower bound. This isn't the light of a transition within Ir's own d or f shells, which wasn't calculated. This hybrid's light, as it's calculated here, wasn't checked against measurement.", "Where Ir has a partly filled d or f shell, its levels are less sure, since its starting structures and spins come from semilocal functionals, and a hybrid too can misplace such a shell.", "In our tests on oxides of Zn, Cd or main-group metals, DD-RSH-CAM's gap was usually wider than the measured one, in nine of them by 0.7 eV on average. So this gap may be too wide, and levels may lie nearer one edge or both than is given."]}, "run_times": ["HSE06 single point, with a search for lower states, in our DFT code (80 atoms): 18 s on one H200.", "HSE06 relaxation, with a search for lower states, in our DFT code (80 atoms): 15 s on one H200.", "HSE06 band edges of the host in our DFT code (40 atoms): 44 s on 16 vCPUs (AMD EPYC).", "HSE06 relaxation of the host's own cell in our DFT code (40 atoms): 368 s on 8 vCPUs (Intel Xeon).", "HSE06 band edges of the host in our DFT code (40 atoms): 79 s on 8 vCPUs (AMD EPYC).", "HSE06 relaxation, with a search for lower states, in our DFT code, 8 runs (80 atoms): 702 to 2,225 s each on 8 vCPUs (AMD EPYC, Intel Xeon).", "DD-RSH-CAM single point, with a search for lower states, in our DFT code, 2 runs (80 atoms): 509 to 1,109 s each on 8 vCPUs (AMD EPYC, Intel Xeon).", "DD-RSH-CAM relaxation, with a search for lower states, in our DFT code, 9 runs (80 atoms): 453 to 7,049 s each on 8 vCPUs (AMD EPYC, Intel Xeon).", "DD-RSH-CAM band edges of the host in our DFT code, 2 runs (40 atoms): 67 to 193 s each on 16 vCPUs (AMD EPYC, Intel Xeon).", "DD-RSH-CAM relaxation of the host's own cell in our DFT code (40 atoms): 847 s on 8 vCPUs (Intel Xeon).", "HSE06 single point, with a search for lower states, in our DFT code (80 atoms): 599 s on 8 vCPUs (Intel Xeon).", "HSE06 single point of a reference in our DFT code, 2 runs (1 to 2 atoms): 20 to 34 s each on 8 vCPUs (AMD EPYC).", "r²SCAN single point, with a search for lower states, in our DFT code, 7 runs (80 atoms): 94 to 283 s each on 8 vCPUs (AMD EPYC, Intel Xeon).", "r²SCAN single point of a reference in our DFT code, 2 runs (1 to 2 atoms): 5 to 15 s each on 8 vCPUs (AMD EPYC).", "G₀W₀ of the host in our DFT code (40 atoms): 22 s on 16 vCPUs (AMD EPYC).", "G₀W₀ of a doped supercell in our DFT code, 2 runs (80 atoms): 61 to 68 s each on 16 vCPUs (AMD EPYC)."]}